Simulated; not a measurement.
{"formula": "Ba3Ti2O7", "space_group": "Fmm2", "property": "point defect", "of": {"defect": "interstitial H"}, "method": {"name": "DD-RSH-CAM supercell at one k-point, with the atoms held where r²SCAN left them after a search in PBEsol, and corrected for its size", "program": "VASP 6.6.1, with our DFT code for the band gap and the permittivities, and pydefect 0.10.1 for the correction", "known_error": "Hydrogen's levels were 0.13 eV from measured ones on average in eight semiconductors, though in wide gaps it came out deep where a shallow state is also seen."}, "notes": ["Charges from +1 to −1 were calculated, in a supercell of 108 atoms whose images lie 12.1 Å apart. There, at one mean-value k-point, away from Γ, VASP relaxed eleven defect structures with PBEsol, and then, with r²SCAN, the best at each charge that the defect held. A relaxation stops, often at its first step in the second functional, once it is predicted to gain under 4 meV more in the first or 8 meV in the second, and that gain is counted. One that runs out of steps may have up to 50 meV left. The size correction (after Kumagai and Oba) uses a static permittivity of 27 to 50 by axis.", "VASP then ran DD-RSH-CAM on four of the defect's structures and on the perfect cell, with the atoms held. Those are the states that were stable in r²SCAN or might become so, and the hybrid hasn't tested any other charge. The valence-band top is the perfect cell's highest level, moved by r²SCAN's step from its k-point to the true top, and the gap of 5.0 eV is DD-RSH-CAM's by our DFT code. DD-RSH-CAM's share of exact exchange falls from 100% at short range to 20% at long range, which is the inverse of the crystal's electronic permittivity, and is half way between at 0.3 Å. Where a band edge is made of d levels whose shell isn't full, DD-RSH-CAM's gap can be far too wide: by 1 to 3 eV in the monoxides from MnO to NiO (Liu et al., 2020, J. Phys.: Condens. Matter 32, 015502). In our tests it is 0.7 eV too wide in TiO₂, whose shell is empty, and in LiCoO₂, whose cobalt has no moment, it is 6.5 eV where HSE06 gives 4.2.", "Only its likeliest places were calculated, so a lower one may have been missed. Only the nearest neighbours are listed, so longer bonds may be left out.", "The remaining notes are on the crystal's structure and ground state.", "The gap in r²SCAN is typically 20 to 30% too narrow, by our tests."], "caution": "Some of these results are doubtful; see the notes after them.", "structure": {"cell": {"a": 5.697, "b": 21.234, "c": 5.714}, "sites": [["Ba", "4a", 0, 0, 0], ["Ba", "8c", 0, 0.1835, 0.0014], ["Ti", "8c", 0, 0.095, 0.4882], ["O", "4a", 0, 0, 0.5147], ["O", "8c", 0, 0.1861, 0.5142], ["O", "16e", 0.245, 0.0945, 0.2659]], "relaxed_in": "r²SCAN", "starting_structure": "a calculated one from the Materials Project"}, "values": {"host_band_gap_eV": 5.03, "stable_charges": [1, -1], "transition_levels": [{"charges": "+1/-1", "above_valence_band_eV": 4.11, "below_conduction_band_eV": 0.92}]}, "ground_state": {"method": "r²SCAN", "program": "our DFT code", "energy_above_hull_meV_per_atom": 5, "magnetic_order": "none"}, "notes_on_the_results": {"notes": ["As the Fermi level rises through the gap, the defect's charge goes from +1 to −1. (+1/−1) lies 4.11 eV above the valence-band top and 0.92 eV below the conduction-band bottom. It takes more than one electron at once (negative U), and there the charge 0 lies 0.24 eV higher.", "Counting from the valence-band top, the study from r²SCAN's energies, in HSE06's gap of 3.9 eV, has (+1/−1) at 3.28 eV. That puts (+1/−1) 0.59 eV below HSE06's conduction-band bottom.", "At a charge of +1, it has 1 O at 0.95 Å. At a charge of −1, it has 4 Ba at 2.40 to 2.43 Å and 4 O at 2.58 to 2.62 Å.", "At a charge of 0, DD-RSH-CAM leaves a force of 1.7 eV/Å, net of any in the perfect cell, on an atom of a localised state that misses being stable by 0.24 eV, so that state might gain up to some tenths of an eV by relaxing."]}, "run_times": {"this_property": ["Our DFT code, r²SCAN DFPT permittivity and Born charges with their ground state (12 atoms, 96 k-points, further k-points of its own for the field's response): 16 s on 16 vCPUs (AMD EPYC).", "Our DFT code, RPA@r²SCAN dielectric matrix at one q-point with its ground state (12 atoms, 9 k-points, 721 empty bands, 150 eV screening cutoff): 28 s on 16 vCPUs (AMD EPYC).", "Our DFT code, DD-RSH-CAM single point (12 atoms, 64 k-points): 22 min on 16 vCPUs (AMD EPYC).", "Our DFT code, DD-RSH-CAM's screened stand-in single point with band energies (12 atoms, 64 k-points, bands at 2 k-points): 22 min on 16 vCPUs (AMD EPYC).", "Our DFT code, r²SCAN single point (12 atoms, 64 k-points): 15 s on 4 vCPUs (Intel Xeon Platinum 8375C).", "Our DFT code, HSE06 single point with band energies (12 atoms, 64 k-points, bands at 2 k-points): 19 min on 16 vCPUs (AMD EPYC).", "Our DFT code, r²SCAN single point with band energies (12 atoms, 135 k-points, bands at 4 k-points): 16 s on 4 vCPUs (AMD EPYC).", "Our DFT code, r²SCAN DFPT Γ-point phonons, permittivity and Born charges with their ground state (12 atoms, 96 k-points, further k-points of its own for the field's response): 36 s on 16 vCPUs (AMD EPYC).", "pydefect, finite-size charge corrections, 17 runs: 2 to 4 s each on 4 vCPUs, summing to 43 s.", "Its runs, timed or not, include those on the perfect crystal, and the semilocal search for the defect's structures."]}}